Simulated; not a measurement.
{"formula": "Ta4Pt3S16", "space_group": "C2/m", "property": "one free layer's structure and bands, and the energy to peel it off the crystal", "method": {"name": "r²SCAN+rVV10", "program": "dft", "known_error": "In our tests its exfoliation energies lay within the wide scatter of measurements for three crystals and 35% under the one measurement for a fourth, and of gapless layers only graphene has been compared, whose work function it put 0.3 eV too low."}, "notes": ["The layer's values leave out spin–orbit coupling.", "The shortest contact between the crystal's layers is S–S.", "The layer was relaxed with about 14 Å of vacuum between its images, keeping its symmetry, and wasn't tested for distortions or unstable vibrations. Its cell is converged to about 0.3% by its stress, with any steps made between relaxations in fixed cells.", "The space group and the ground state are the bulk crystal's, as are the sizes of the errors in the later notes, though their warnings about the method hold for the layer too."], "caution": "Some of these results are doubtful; see the notes after them.", "structure": {"free_layer": {"layer_group_in_its_standard_setting": "c2/m11", "cell": {"a": 3.417, "b": 22.136, "gamma": 94.43}, "columns": ["element", "x", "y", "height_Å"], "atoms": [["Pt", 0.1538, 0.3075, -0.13], ["Pt", 0.0, 0.0, 0.0], ["Pt", 0.8462, 0.6925, 0.13], ["Ta", 0.7115, 0.4229, -0.087], ["Ta", 0.4238, 0.8475, -0.007], ["Ta", 0.5763, 0.1525, 0.007], ["Ta", 0.2885, 0.5771, 0.087], ["S", 0.9201, 0.8402, -1.81], ["S", 0.6728, 0.3456, -1.687], ["S", 0.8056, 0.6113, -1.502], ["S", 0.2395, 0.479, -1.369], ["S", 0.1071, 0.2143, -1.312], ["S", 0.0453, 0.0906, -1.27], ["S", 0.4754, 0.9507, -1.241], ["S", 0.3716, 0.7431, -1.114], ["S", 0.6284, 0.2569, 1.114], ["S", 0.5246, 0.0493, 1.241], ["S", 0.9547, 0.9094, 1.27], ["S", 0.8929, 0.7857, 1.312], ["S", 0.7605, 0.521, 1.369], ["S", 0.1944, 0.3887, 1.502], ["S", 0.3272, 0.6544, 1.687], ["S", 0.0799, 0.1598, 1.81]], "relaxed_in": "r²SCAN+rVV10"}, "bulk_crystal": {"cell": {"a": 19.341, "b": 3.43, "c": 15.545, "beta": 120.3}, "sites": [["Pt", "2a", 0, 0, 0], ["Pt", "4i", 0.165, 0, 0.7024], ["Ta", "4i", 0.2851, 0, 0.4193], ["Ta", "4i", 0.4209, 0, 0.1511], ["S", "4i", 0.0161, 0, 0.265], ["S", "4i", 0.11, 0, 0.5231], ["S", "4i", 0.1163, 0, 0.9852], ["S", "4i", 0.1838, 0, 0.8664], ["S", "4i", 0.2307, 0, 0.2461], ["S", "4i", 0.3135, 0, 0.6008], ["S", "4i", 0.4284, 0, 0.32], ["S", "4i", 0.4577, 0, 0.8781]], "relaxed_in": "r²SCAN+rVV10", "starting_structure": "a guess, made by putting other elements into a known structure and scaling its cell"}}, "values": {"exfoliation_energy_meV_per_Å2": 22.4, "exfoliation_energy_meV_per_atom": 74, "layer_band_gap_eV": 0.0, "layer_states_at_fermi_level_per_eV_per_atom": 0.13, "layer_band_overlap_eV": 0.14, "layer_work_function_eV": 5.66, "layer_magnetic_order": "none", "layer_thickness_between_outermost_nuclei_Å": 3.62, "layer_strain_when_freed_percent": {"least": -0.4, "greatest": 0.0}, "layer_spacing_in_the_crystal_Å": 5.88, "shortest_contact_between_layers_Å": 3.35}, "ground_state": {"method": "r²SCAN+rVV10", "program": "dft", "energy_above_hull_meV_per_atom": 38, "magnetic_order": "none"}, "notes_on_the_results": {"notes": ["The layer's bands overlap only slightly, and the method makes gaps too narrow, so the real layer may have one.", "The remaining notes are on the crystal's structure and ground state.", "The ground state's bands, in r²SCAN+rVV10, touch or overlap only slightly, and that functional can close a real gap."]}, "run_times": {"this_property": ["r²SCAN+rVV10 single point, 14 runs (23 atoms): from 24 s (48 k-points, cell with vacuum) to 79 s (576 k-points) on 16 vCPUs (AMD EPYC), summing to 14 min.", "r²SCAN+rVV10 relaxation in a fixed cell, 4 runs (23 atoms, 48 k-points, cell with vacuum): from 42 s (6 steps) to 51 s (7 steps) on 16 vCPUs (AMD EPYC), summing to 3.2 min.", "r²SCAN+rVV10 single point with band energies, 3 runs (23 atoms, 48 k-points, cell with vacuum): from 41 s (bands at 43 k-points) to 48 s (bands at 68 k-points) on 16 vCPUs (AMD EPYC), summing to 2.3 min.", "Together these used 5.1 vCPU-hours."]}}